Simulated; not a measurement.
{"material": "amorphous SiO₂/largely crystalline HfO₂ with an oxide layer of 50% Al and 50% Ta", "family": "dipole layers between amorphous silica and largely crystalline hafnia", "design": {"dopant": "Ta", "codopant": "Al", "share": 50}, "added_cations_1e14_per_cm2": {"Al": 3.63, "Ta": 3.63}, "method": "Learned potentials made this structure. NEP89 quenched the two films, and PET-MAD relaxed them, and then, with every mass set to 25 u, melted the middle of the stack at 5000 K, held it at 3200 K for 4.5 ps, cooled it to 1400 K in 9 ps and then to 100 K, and relaxed it. r²SCAN at 500 eV (PAW, Γ point, dipole correction) then relaxed it for up to 12 steps, towards 0.12 eV/Å. Atoms tagged 0 stayed where the potentials put them, and those tagged 2 moved as one body. The undoped stacks' and crystalline oxides' values were calculated beforehand in the DFT code, with the same PAW files. A threshold shift is the vacuum step of a blank, which is the same stack with a layer of HfO₂, less this stack's.", "check_against_measurements": "This method missed its check: for six elements, differences between mean shifts were 0.32 V off, where 0.25 was allowed and predicting no change gives 0.44. That supports a large change's direction, and not its size. The other quantities are unchecked. Measured with Al alone, in other stacks: +40 mV for each 10¹⁴/cm² (Suarez-Segovia et al., IEEE Electron Device Letters), and +0.12 V for 0.56 nm of its oxide (Zheng et al., IEEE Transactions on Electron Devices, 2022).", "limits": "There is no silicon channel, gate metal or fixed charge, and the layer was put at the interface by hand. The potentials have no explicit long-range electrostatics. PET-MAD's energies favour large dipoles more than r²SCAN's do, so it probably exaggerates differences between layers. The slab's free faces can set its gap. The melt's height is fixed by an assumed volume for each oxide, which the added thickness mostly repeats.", "note": "This is one small glass. Its step scatters from glass to glass by 0.6 to 1.2 V, depending on the layer, so only the mean of many is a prediction. A state's shares are as the DFT code divides it among the atoms, and another division would give other shares.", "zero_of_the_shifts": "The blank only adds HfO₂ to HfO₂, which should shift nothing, yet its vacuum step lies 0.26 ± 0.05 V from that of the stack with no layer, for an unknown cause. So the zero of these shifts is unsure by about that much, and those from the blank were mostly more negative than the measured ones.", "threshold_shift_of_all_cells_V": {"mean": 0.101, "standard_error": 0.066, "cells": 125, "mean_from_the_stack_with_no_layer": 0.368}, "r2SCAN": {"vacuum_step_hafnia_less_silica_eV": -1.237, "slab_gap_eV": 4.295, "highest_filled_state_shares": {"O": 0.95, "Si": 0.0, "Hf": 0.04, "Al": 0.0, "Ta": 0.0}, "lowest_empty_state_shares": {"O": 0.36, "Si": 0.02, "Hf": 0.16, "Al": 0.01, "Ta": 0.45}, "threshold_shift_V": 0.321, "largest_force_left_eV_per_angstrom": 0.054, "dopants": {"Al": {"effective_coordination_number": 4.32, "oxygen_bond_angstrom": 1.804, "share_of_its_oxygens_on_Si": 0.44, "share_of_its_oxygens_on_Hf": 0.5}, "Ta": {"effective_coordination_number": 4.92, "oxygen_bond_angstrom": 1.941, "share_of_its_oxygens_on_Si": 0.25, "share_of_its_oxygens_on_Hf": 0.6}}, "Si_O_Si_bridges": 42, "oxygens_on_one_Si": 12, "O_O_bonds": 0}, "structure_from_the_learned_potentials": {"cell_angstrom": [10.5, 10.5, 29.0], "elements": "O O O O O O O O O O Si O O Si O Si O Si Si Si O O Si O Si Si O O O O O O O O O Si Si Si Si O O O O Si Si Si Si O O O O O O Si O Si Si Si O Si Si O O O Si O O O O O O O O O Hf O O Hf O O O O Hf Hf O Hf Hf O O O O O O O Hf Hf Hf O O O Hf O O O O Hf O O O O O Hf Hf O O O O Hf O O O Hf Hf O O Hf Hf O O O Hf O Hf O O Hf Hf O Hf O Hf O O O O Al O O O O Ta O Ta Al O O Ta Al O O O O O O O Al O Ta", "tags": "111111010110011001101100110001111110100000001100101011010100010101000000212212122222111121121111122112211112221212222211212122112222211111212211111111111111111111111111", "positions_angstrom": [[3.622, 7.496, 13.03], [5.858, 6.206, 12.956], [0.726, 0.242, 10.756], [0.702, 2.689, 11.58], [9.616, 5.27, 11.369], [0.097, 7.587, 11.247], [4.453, 9.65, 6.89], [1.573, 0.68, 13.234], [8.537, 1.467, 6.441], [8.158, 7.166, 10.316], [4.774, 6.915, 12.02], [7.376, 3.233, 5.128], [0.946, 4.693, 7.13], [3.859, 2.764, 12.824], [5.906, 0.312, 10.821], [6.876, 3.673, 9.051], [5.668, 2.308, 6.653], [5.814, 0.557, 12.428], [1.765, 3.467, 10.622], [7.638, 4.477, 6.169], [7.474, 4.662, 10.133], [7.0, 2.116, 9.457], [7.037, 1.801, 5.913], [3.736, 7.984, 8.948], [0.479, 1.16, 12.095], [10.15, 10.212, 9.678], [4.227, 7.091, 6.542], [0.634, 2.072, 6.721], [2.06, 8.692, 7.023], [9.533, 0.973, 12.728], [5.199, 3.528, 13.281], [4.206, 5.988, 10.768], [6.942, 1.422, 13.274], [1.52, 5.094, 10.706], [1.215, 6.196, 13.089], [10.15, 5.696, 7.153], [9.059, 8.188, 11.175], [1.544, 3.213, 7.459], [5.978, 0.838, 9.3], [6.539, 0.26, 5.536], [0.088, 8.867, 8.855], [5.784, 6.479, 8.518], [7.687, 3.846, 7.667], [4.573, 2.698, 7.779], [7.35, 8.86, 13.644], [4.834, 7.072, 9.691], [0.469, 8.68, 7.273], [9.09, 5.178, 6.028], [5.457, 7.96, 10.935], [5.279, 3.87, 8.693], [6.034, 9.55, 13.054], [10.352, 9.984, 6.498], [3.204, 3.142, 11.35], [1.293, 10.469, 14.66], [9.738, 0.863, 8.628], [0.542, 6.039, 11.615], [5.798, 6.813, 6.911], [8.719, 5.676, 10.07], [4.536, 1.378, 8.735], [9.944, 0.983, 7.027], [3.575, 8.362, 7.36], [8.9, 9.654, 10.533], [6.461, 5.6, 6.082], [1.294, 5.911, 18.358], [6.073, 9.755, 6.753], [4.343, 1.177, 12.741], [9.519, 5.755, 8.647], [6.605, 8.215, 6.601], [3.15, 3.108, 7.118], [6.627, 10.364, 8.168], [1.504, 2.949, 9.047], [10.481, 7.232, 6.756], [4.58, 1.191, 22.055], [6.362, 6.686, 16.614], [1.078, 7.912, 23.444], [1.075, 9.166, 21.861], [4.649, 1.953, 18.23], [6.327, 5.327, 22.344], [2.685, 10.351, 20.264], [1.08, 6.44, 22.057], [6.326, 3.952, 23.814], [8.074, 9.168, 21.861], [9.827, 5.329, 22.344], [4.58, 2.66, 23.446], [2.546, 0.224, 15.826], [1.066, 1.059, 19.429], [7.822, 8.233, 16.49], [2.737, 3.726, 16.632], [8.077, 6.443, 22.054], [7.826, 7.424, 18.427], [2.809, 7.757, 20.303], [1.081, 3.914, 21.864], [10.064, 4.024, 17.83], [6.496, 10.472, 20.132], [3.042, 5.888, 17.24], [1.139, 4.176, 19.695], [1.027, 8.55, 19.917], [2.829, 1.512, 23.872], [2.827, 3.953, 23.823], [1.66, 5.721, 15.506], [8.405, 3.49, 19.67], [9.823, 1.514, 23.871], [2.83, 6.764, 23.872], [5.996, 5.114, 20.29], [6.879, 4.36, 15.05], [6.516, 1.132, 18.494], [1.388, 9.5, 18.212], [6.327, 9.204, 23.82], [8.078, 1.196, 22.046], [4.578, 6.442, 22.053], [10.26, 2.518, 20.001], [9.825, 0.078, 22.345], [4.52, 3.609, 19.726], [6.326, 6.761, 23.871], [9.828, 6.764, 23.87], [4.584, 9.167, 21.859], [4.575, 3.915, 21.863], [2.827, 0.078, 22.344], [2.933, 4.934, 20.263], [9.995, 10.219, 20.154], [1.077, 1.19, 22.061], [6.097, 6.242, 18.671], [4.579, 7.912, 23.444], [4.657, 4.764, 18.063], [2.828, 9.205, 23.813], [8.078, 2.662, 23.44], [3.689, 1.99, 16.486], [0.615, 1.506, 17.559], [8.078, 3.92, 21.858], [6.332, 1.511, 23.869], [8.077, 7.912, 23.445], [9.826, 3.955, 23.816], [6.33, 0.075, 22.344], [2.794, 7.826, 16.272], [6.062, 7.984, 19.955], [9.567, 6.119, 18.217], [8.018, 8.977, 19.717], [6.48, 2.65, 19.841], [1.078, 2.663, 23.448], [2.782, 3.02, 14.052], [2.828, 5.325, 22.349], [9.823, 9.205, 23.817], [9.817, 5.086, 20.214], [5.356, 1.978, 15.623], [7.613, 9.854, 17.852], [1.792, 3.997, 15.112], [9.809, 7.653, 19.661], [4.096, 5.908, 15.232], [4.187, 9.757, 18.069], [0.226, 3.302, 15.288], [2.307, 7.176, 14.378], [8.261, 2.077, 18.121], [5.934, 5.903, 14.846], [6.412, 2.743, 14.404], [10.38, 0.472, 15.261], [2.425, 2.586, 19.475], [9.786, 2.485, 16.656], [2.734, 9.377, 17.087], [7.835, 4.976, 18.424], [8.041, 9.765, 14.826], [9.467, 7.233, 16.532], [1.386, 8.837, 14.374], [4.239, 7.201, 18.412], [8.292, 2.081, 15.422], [6.987, 7.634, 14.634], [8.81, 0.822, 14.294], [8.48, 8.319, 12.665], [4.274, 8.741, 19.729]]}, "structure_after_r2SCAN": {"cell_angstrom": [10.5, 10.5, 29.0], "elements": "O O O O O O O O O O Si O O Si O Si O Si Si Si O O Si O Si Si O O O O O O O O O Si Si Si Si O O O O Si Si Si Si O O O O O O Si O Si Si Si O Si Si O O O Si O O O O O O O O O Hf O O Hf O O O O Hf Hf O Hf Hf O O O O O O O Hf Hf Hf O O O Hf O O O O Hf O O O O O Hf Hf O O O O Hf O O O Hf Hf O O Hf Hf O O O Hf O Hf O O Hf Hf O Hf O Hf O O O O Al O O O O Ta O Ta Al O O Ta Al O O O O O O O Al O Ta", "tags": "111111010110011001101100110001111110100000001100101011010100010101000000212212122222111121121111122112211112221212222211212122112222211111212211111111111111111111111111", "positions_angstrom": [[3.453, 7.293, 12.955], [5.567, 5.78, 12.815], [0.696, 0.221, 10.734], [0.599, 2.665, 11.555], [9.487, 5.262, 11.338], [-0.009, 7.565, 11.229], [4.453, 9.65, 6.89], [1.391, 0.631, 13.201], [8.537, 1.467, 6.441], [8.091, 7.188, 10.177], [4.575, 6.672, 11.946], [7.376, 3.233, 5.128], [0.946, 4.693, 7.13], [3.723, 2.625, 12.906], [5.822, 0.224, 10.778], [6.876, 3.673, 9.051], [5.668, 2.308, 6.653], [5.622, 0.393, 12.376], [1.682, 3.456, 10.632], [7.638, 4.477, 6.169], [7.399, 4.694, 10.124], [6.99, 2.116, 9.49], [7.037, 1.801, 5.913], [3.736, 7.984, 8.948], [0.337, 1.132, 12.046], [10.126, 10.2, 9.659], [4.227, 7.091, 6.542], [0.634, 2.072, 6.721], [2.06, 8.692, 7.023], [9.356, 0.922, 12.578], [5.048, 3.305, 13.531], [4.01, 5.885, 10.604], [6.754, 1.204, 13.234], [1.396, 5.07, 10.65], [1.035, 6.027, 13.045], [10.15, 5.696, 7.153], [8.961, 8.181, 11.091], [1.544, 3.213, 7.459], [5.978, 0.838, 9.3], [6.539, 0.26, 5.536], [0.088, 8.867, 8.855], [5.784, 6.479, 8.518], [7.687, 3.846, 7.667], [4.573, 2.698, 7.779], [7.066, 8.641, 13.493], [4.777, 6.998, 9.663], [0.469, 8.68, 7.273], [9.09, 5.178, 6.028], [5.4, 7.741, 10.987], [5.279, 3.87, 8.693], [5.734, 9.371, 12.974], [10.352, 9.984, 6.498], [3.079, 3.174, 11.493], [1.042, 10.291, 14.537], [9.738, 0.863, 8.628], [0.414, 6.004, 11.564], [5.798, 6.813, 6.911], [8.648, 5.692, 10.018], [4.536, 1.378, 8.735], [9.944, 0.983, 7.027], [3.575, 8.362, 7.36], [8.846, 9.655, 10.467], [6.461, 5.6, 6.082], [0.904, 5.864, 18.218], [6.073, 9.755, 6.753], [4.166, 1.056, 12.678], [9.519, 5.755, 8.647], [6.605, 8.215, 6.601], [3.15, 3.108, 7.118], [6.627, 10.364, 8.168], [1.504, 2.949, 9.047], [10.481, 7.232, 6.756], [4.173, 0.939, 21.783], [5.971, 6.558, 16.401], [0.671, 7.66, 23.172], [0.668, 8.914, 21.589], [4.088, 1.714, 18.059], [5.919, 5.076, 22.072], [2.239, 10.112, 20.011], [0.673, 6.188, 21.785], [5.919, 3.701, 23.542], [7.667, 8.916, 21.59], [9.42, 5.077, 22.072], [4.172, 2.408, 23.174], [2.285, 0.088, 15.707], [0.648, 0.816, 19.232], [7.483, 8.024, 16.263], [2.335, 3.539, 16.635], [7.67, 6.191, 21.782], [7.491, 7.235, 18.186], [2.503, 7.548, 20.081], [0.674, 3.663, 21.592], [9.82, 3.872, 17.588], [6.023, 10.213, 19.817], [2.713, 5.692, 17.17], [0.716, 3.94, 19.435], [0.727, 8.273, 19.642], [2.422, 1.261, 23.6], [2.42, 3.702, 23.551], [1.368, 5.564, 15.434], [7.953, 3.269, 19.419], [9.416, 1.262, 23.6], [2.422, 6.512, 23.6], [5.681, 4.814, 20.036], [6.701, 4.158, 15.166], [6.057, 0.925, 18.095], [1.035, 9.28, 17.956], [5.92, 8.952, 23.548], [7.671, 0.944, 21.774], [4.17, 6.191, 21.781], [9.806, 2.303, 19.727], [9.418, -0.174, 22.073], [4.1, 3.352, 19.466], [5.919, 6.51, 23.599], [9.42, 6.512, 23.598], [4.176, 8.915, 21.587], [4.168, 3.664, 21.591], [2.42, -0.174, 22.072], [2.547, 4.725, 19.933], [9.568, 10.003, 19.896], [0.669, 0.939, 21.789], [5.803, 6.0, 18.458], [4.172, 7.66, 23.172], [4.372, 4.527, 17.822], [2.421, 8.953, 23.541], [7.67, 2.41, 23.168], [3.408, 1.87, 16.219], [0.263, 1.298, 17.345], [7.67, 3.668, 21.586], [5.925, 1.259, 23.597], [7.67, 7.661, 23.173], [9.419, 3.704, 23.544], [5.923, -0.176, 22.072], [2.569, 7.649, 16.167], [5.766, 7.688, 19.788], [9.228, 5.965, 18.008], [7.665, 8.81, 19.454], [6.051, 2.379, 19.496], [0.67, 2.412, 23.176], [2.669, 2.799, 14.199], [2.421, 5.074, 22.077], [9.415, 8.953, 23.545], [9.406, 4.853, 19.966], [5.328, 1.634, 15.825], [7.233, 9.665, 17.587], [1.478, 3.839, 15.079], [9.437, 7.46, 19.467], [3.788, 5.653, 15.106], [3.928, 9.533, 17.886], [-0.053, 3.073, 15.067], [2.135, 6.993, 14.32], [7.867, 1.909, 17.807], [5.654, 5.586, 14.717], [6.369, 2.468, 14.557], [10.082, 0.199, 15.066], [1.977, 2.342, 19.372], [9.481, 2.328, 16.491], [2.455, 9.222, 16.939], [7.512, 4.766, 18.144], [7.728, 9.554, 14.681], [9.12, 7.02, 16.293], [1.231, 8.685, 14.227], [3.949, 6.96, 18.251], [8.043, 1.894, 15.19], [6.73, 7.33, 14.369], [8.55, 0.6, 14.086], [8.274, 8.279, 12.531], [4.019, 8.498, 19.521]]}, "run_times": ["melt and quench of 2 cells with the learned potential PET-MAD, 64 runs (168 atoms): 2,241 to 5,120 s each on 4 vCPUs (AMD EPYC, Intel Xeon).", "r²SCAN relaxation, 128 runs (168 atoms): 85 to 1,260 s each on 16 vCPUs (AMD EPYC, Intel Xeon).", "HSE06 single point, 3 runs (168 atoms): 426 to 1,190 s each on 16 vCPUs (AMD EPYC, Intel Xeon)."]}